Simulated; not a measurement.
{"formula": "Ba3Ti2VO8", "space_group": "P-3m1", "property": "electronic permittivity and Born charges", "method": {"name": "HSE06 perturbation theory, with the ions held, on the structure from r²SCAN+U (U = 1.4 eV on Ti and 1 eV on V), in its magnetic order and averaged over that order's domains", "program": "dft", "known_error": "In our tests of HSE06 on 15 magnetic insulators, beside four in which it gave no value or didn't finish, the electronic permittivity was typically 6% from the measured one, and no crystal's mean error was much over 10%, except in two compounds of Eu, whose values were 20 and 51% too high."}, "notes": ["The indices and the reflectance, at normal incidence, hold well below the gap and above the vibrations, and the polarisability is by Clausius and Mossotti's relation. A single permittivity is a mean over directions, and the single index and the reflectance follow from the mean electronic permittivity. The principal indices are listed lowest first, and the birefringence is their spread.", "Tensors have x along a and y in the plane of a and b, and a Born tensor is that of the atom at its site's listed position, with a row for each direction of the field. An element's sites are numbered in the structure's order.", "The remaining notes are on the crystal's structure and ground state.", "In our tests on oxides, the gap in r²SCAN with a U missed measured ones by 0.5 eV on average, and was about as often too wide as too narrow.", "r²SCAN+U can choose the wrong magnetic order, or give one to a crystal that really has none."], "caution": "Some of these results are doubtful; see the notes after them.", "values": {"electronic_permittivity": 4.04, "refractive_index": 2.01, "principal_refractive_indices": [1.989, 1.989, 2.055], "birefringence": 0.066, "reflectance_below_the_gap": 0.113, "electronic_polarisability_Å3_per_formula_unit": 26.2, "electronic_permittivity_tensor": [[3.96, 0, 0], [0, 3.96, 0], [0, 0, 4.22]], "born_charges_e": [{"site": "Ba1", "mean": 2.74, "tensor": [[2.64, 0, 0], [0, 2.64, 0], [0, 0, 2.94]]}, {"site": "Ba2", "mean": 2.85, "tensor": [[2.68, 0, 0], [0, 2.68, 0], [0, 0, 3.19]]}, {"site": "Ti", "mean": 3.78, "tensor": [[3.51, 0, 0], [0, 3.51, 0], [0, 0, 4.3]]}, {"site": "V", "mean": 1.95, "tensor": [[1.9, 0, 0], [0, 1.9, 0], [0, 0, 2.05]]}, {"site": "O1", "mean": -2.37, "tensor": [[-1.33, 0, 0], [0, -1.33, 0], [0, 0, -4.44]]}, {"site": "O2", "mean": -2.2, "tensor": [[-2.75, 0.64, -0.63], [0.64, -2.01, 0.36], [-0.51, 0.29, -1.85]]}]}, "structure": {"cell": {"a": 5.8, "c": 7.472}, "sites": [["Ba", "1a", 0, 0, 0], ["Ba", "2d", "1/3", "2/3", 0.3502], ["Ti", "2d", "1/3", "2/3", 0.7807], ["V", "1b", 0, 0, 0.5], ["O", "2d", "1/3", "2/3", 0.0187], ["O", "6i", 0.1666, 0.8334, 0.6811]], "relaxed_in": "r²SCAN+U (U = 1.4 eV on Ti and 1 eV on V)", "starting_structure": "a calculated one from the Alexandria database"}, "ground_state": {"method": "r²SCAN+U", "program": "dft", "energy_above_hull_meV_per_atom": 26, "magnetic_order": "antiferromagnetic"}, "notes_on_the_results": {"notes": ["The structure's stability wasn't tested in HSE06. In r²SCAN+U a vibration at Γ is imaginary, at 74i cm⁻¹.", "The remaining notes are on the crystal's structure and ground state.", "The lowest calculated mixture of competing phases rests on the fitted energy of V, with which that metal's compounds are usually off by 0.1 eV for each of its atoms, and seldom by over 0.3. Alloys and other metal-rich compounds of V are left out in r²SCAN+U, and one of them might lower the mixture."]}, "run_times": {"this_property": ["HSE06 single point (28 atoms, 12 k-points, spin-polarised): 72 s on 16 vCPUs (Intel Xeon).", "HSE06 DFPT permittivity and Born charges with their ground state (28 atoms, 12 k-points, spin-polarised): 19 min on 32 vCPUs (Intel Xeon).", "Together these used 11 vCPU-hours."]}}